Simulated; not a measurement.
{"formula": "NiGa2Se4", "space_group": "P-3m1", "property": "relaxed structure and formation energy", "method": {"name": "r²SCAN+rVV10", "program": "dft", "known_error": "On layered crystals in our tests, it missed measured formation enthalpies by 0.08 eV per atom and volumes by 1.9% on average. Its competing phases and elements may have used any of our builds. Put on one zero, their energies agreed within 0.13 meV per atom in nine of ten, but about one magnetic run in fifty ended in another state."}, "notes": ["A learned potential took the relaxation's first steps, and DFT finished it. No distortion of lower symmetry was looked for, except any that an order of spins or orbitals brings, so the crystal may be unstable against one.", "The hull is built from a list of measured and predicted phases of these elements, in the same method. Most of those were relaxed by a learned potential and then loosely by DFT, which in a few left the potential's cell as it was.", "In our tests the cohesive energies of 22 transition metals missed by 0.4 eV per atom on average, and a compound carries its elements' errors in proportion.", "A label such as Se1 counts that element's sites, in the structure's order.", "The formation energy is relative to ferromagnetic fcc Ni, α-Ga and trigonal Se.", "Its gap is called direct or indirect in the zone of the magnetic cell, which is 4 times as large as the crystal's primitive cell and folds its bands.", "Without a U, the gap in r²SCAN+rVV10 of a compound with moments on an open d shell can be several times too narrow.", "r²SCAN+rVV10 can choose the wrong magnetic order, or give one to a crystal that really has none."], "caution": "Some of these results are doubtful; see the notes after them.", "values": {"formation_energy_eV_per_atom": -0.61, "energy_above_hull_meV_per_atom": 0, "cohesive_energy_eV_per_atom": 3.72, "band_gap_eV": 0.92, "gap_is_direct": false, "least_direct_gap_eV": 1.06, "density_g_per_cm3": 5.42, "volume_Å3_per_atom": 22.51, "magnetic_order": "antiferromagnetic", "kind_of_order_is_decided_in_this_method": true, "net_moment_μB_per_formula_unit": 0.0, "dimensions_of_bonding": 2, "is_polar": false, "nearest_neighbours_Å": {"Ga–Se": 2.34, "Ni–Se": 2.51}, "neighbours": {"Ni": "6 Se at 2.51 Å [NiSe₆ octahedron, angles 82 to 98°]", "Ga": "4 Se (1 at 2.34 and 3 at 2.46 Å) [GaSe₄ tetrahedron, angles 101 to 117°]", "Se1": "1 Ga at 2.34 Å and 3 Ni at 2.51 Å", "Se2": "3 Ga at 2.46 Å"}, "shortest_distances_of_other_pairs_Å": {"Ni–Ni": 3.79, "Ga–Ga": 3.79}, "lowest_mixture_of_other_formulas": [{"formula": "Ga2Se3", "space_group": "Cc", "share_of_atoms": 0.714, "formation_energy_eV_per_atom": -0.694, "structure_is_from": "the Materials Project"}, {"formula": "NiSe", "space_group": "P6_3/mmc", "share_of_atoms": 0.286, "formation_energy_eV_per_atom": -0.36, "structure_is_from": "the Materials Project"}], "energy_above_that_mixture_meV_per_atom": -12}, "structure": {"cell": {"a": 3.787, "c": 12.687}, "sites": [["Ni", "1a", 0, 0, 0], ["Ga", "2d", "1/3", "2/3", 0.2818], ["Se", "2d", "1/3", "2/3", 0.0977], ["Se", "2d", "1/3", "2/3", 0.6296]], "relaxed_in": "r²SCAN+rVV10", "before_relaxation": {"source": "a calculated one, made by putting other elements into a structure from the Materials Project or the Crystallography Open Database and relaxing it with the learned potential PET-OMat", "space_group": "P-3m1", "cell": {"a": 3.828, "c": 13.166}, "sites": [["Ni", "1a", 0, 0, 0], ["Ga", "2d", "1/3", "2/3", 0.2724], ["Se", "2d", "1/3", "2/3", 0.0885], ["Se", "2d", "1/3", "2/3", 0.6397]]}}, "notes_on_the_results": {"notes": ["Through its 6 Se, Ni shares edges with 6 Ni, and corners with 6 Ga. Through its 4 Se, Ga shares corners with 3 Ni and 6 Ga (Ga–Se–Ga 101°).", "The strongest bonds, judged by their lengths, form layers, and the shortest contact between those is Se–Se at 3.95 Å.", "Another structure of this formula, one built by analogy with a form of MnGa₂Se₄, in space group C2, lies 57 meV per atom above the crystal.", "The relaxed crystal is itself among the listed phases, one from our own calculations.", "A non-collinear magnetic order, of which none was calculated, is likely to be lower.", "In its magnetic order, a distortion shifts atoms by up to 0.05 Å, which is averaged out in the structure that is given."]}, "run_times": {"relaxation_and_ground_state": ["r²SCAN+rVV10 single point, 7 runs: from 6 s (7 atoms, 98 k-points, spin-polarised, light settings) to 18 s (7 atoms, 288 k-points, spin-polarised) on 4 vCPUs (AMD EPYC), summing to 64 s.", "r²SCAN+rVV10 single point, 6 runs (spin-polarised, light settings): from 5 s (14 atoms, 48 k-points) to 31 s (28 atoms, 48 k-points) on 16 vCPUs (AMD EPYC), summing to 1.8 min.", "r²SCAN+rVV10 relaxation, 6 runs (spin-polarised): from 7 s (7 atoms, 144 k-points, 8 steps) to 1.8 min (28 atoms, 144 k-points, 2 steps) on 16 vCPUs (AMD EPYC), summing to 3.7 min.", "r²SCAN+rVV10 single point with band energies, 2 runs (28 atoms, 144 k-points, spin-polarised): 1.7 min (bands at 22 k-points) and 2.1 min (bands at 101 k-points) on 16 vCPUs (AMD EPYC).", "Together these used 2.5 vCPU-hours."]}}